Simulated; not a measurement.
{"formula": "BaP15", "space_group": "P-1", "property": "electric field gradients and quadrupole couplings", "method": {"name": "r²SCAN+rVV10", "program": "dft", "known_error": "In our tests on 74 crystals, 83 quadrupole couplings of various elements lay typically 10% from the measured ones, and within 25% four times in five, though small ones can be far off."}, "notes": ["The gradients are for atoms at rest. Vzz is the tensor's principal value of largest size. A coupling is the size of eQVzz/h, for the isotope's tabulated quadrupole moment Q (Stone, IAEA, INDC(NDS)-0833, 2021). A site's number counts its element's sites in the structure's order."], "caution": "Some of these results are doubtful; see the notes after them.", "values": {"sites": {"Ba": {"Vzz_1e21_V_per_m2": -8.06, "asymmetry": 0.36, "Vzz_axis": "at 81° to its shortest bond (to P)", "isotope": "137Ba", "quadrupole_coupling_size_MHz": 46.0, "highest_NQR_line_MHz": 23.5}, "P1": {"Vzz_1e21_V_per_m2": -8.49, "asymmetry": 0.36}, "P2": {"Vzz_1e21_V_per_m2": -9.53, "asymmetry": 0.1}, "P3": {"Vzz_1e21_V_per_m2": -8.52, "asymmetry": 0.32}, "P4": {"Vzz_1e21_V_per_m2": -7.62, "asymmetry": 0.04}, "P5": {"Vzz_1e21_V_per_m2": 10.6, "asymmetry": 0.92}, "P6": {"Vzz_1e21_V_per_m2": -8.36, "asymmetry": 0.13}, "P7": {"Vzz_1e21_V_per_m2": -8.84, "asymmetry": 0.16}, "P8": {"Vzz_1e21_V_per_m2": -7.72, "asymmetry": 0.37}, "P9": {"Vzz_1e21_V_per_m2": -8.47, "asymmetry": 0.43}, "P10": {"Vzz_1e21_V_per_m2": -8.8, "asymmetry": 0.45}, "P11": {"Vzz_1e21_V_per_m2": -7.45, "asymmetry": 0.35}, "P12": {"Vzz_1e21_V_per_m2": -9.85, "asymmetry": 0.07}, "P13": {"Vzz_1e21_V_per_m2": -8.41, "asymmetry": 0.41}, "P14": {"Vzz_1e21_V_per_m2": -8.48, "asymmetry": 0.14}, "P15": {"Vzz_1e21_V_per_m2": -8.88, "asymmetry": 0.15}}}, "structure": {"cell": {"a": 7.149, "b": 9.152, "c": 11.642, "alpha": 89.91, "beta": 101.51, "gamma": 107.97}, "sites": [["Ba", "2i", 0.2153, 0.2124, 0.5006], ["P", "2i", 0.0054, 0.3493, 0.9171], ["P", "2i", 0.0363, 0.8906, 0.1428], ["P", "2i", 0.0324, 0.433, 0.3272], ["P", "2i", 0.0934, 0.7703, 0.7965], ["P", "2i", 0.1245, 0.8973, 0.3327], ["P", "2i", 0.2221, 0.5779, 0.2176], ["P", "2i", 0.2531, 0.4985, 0.6802], ["P", "2i", 0.2763, 0.8841, 0.6717], ["P", "2i", 0.2998, 0.4608, 0.8753], ["P", "2i", 0.324, 0.9819, 0.083], ["P", "2i", 0.3318, 0.6938, 0.94], ["P", "2i", 0.3527, 0.7869, 0.3397], ["P", "2i", 0.3904, 0.2274, 0.127], ["P", "2i", 0.4538, 0.0953, 0.7827], ["P", "2i", 0.474, 0.7238, 0.6783]], "relaxed_in": "r²SCAN+rVV10", "starting_structure": "a guess, made by putting other elements into another crystal's structure, and relaxing or resizing it with learned potentials"}, "ground_state": {"method": "r²SCAN+rVV10", "program": "dft", "energy_above_hull_meV_per_atom": 49, "magnetic_order": "none"}, "notes_on_the_results": {"notes": ["At P1, P2, P3, P4, P5, P6, P7, P8, P9, P10, P11, P12, P13, P14 and P15, a coarser mesh of k-points may change the gradient by up to a quarter, or by 0.04 × 10²¹ V/m² where it is small.", "Where the asymmetry is near 1, Vzz's sign and axis say little.", "The remaining notes are on the crystal's structure and ground state.", "The ground state's Fermi level lies about 0.6 eV above a gap of about 0.9 eV, with 2 electrons between them for every 32 atoms."]}, "run_times": {"this_property": ["r²SCAN+rVV10 single point with electric field gradients, 2 runs (32 atoms): 29 s (90 k-points) and 46 s (168 k-points) on 16 vCPUs (AMD EPYC)."]}}